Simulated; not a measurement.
{"formula": "C6H6CuN8O4", "space_group": "P2_1/c", "property": "orbital make-up of the electronic states", "method": {"name": "r²SCAN+rVV10, with Löwdin's projections of the states", "program": "our DFT code", "known_error": "In our tests on 61 crystals, our DFT code and VASP agreed within 0.05 eV on a centre and 1 point on a share nine times in ten, but another choice of orbitals often changes a share by 10 to 60% of itself, and typically moves a centre by 0.1 eV, or by 0.3 for an early metal's d and 0.7 for a metal's p."}, "notes": ["Our DFT code projects the states on free atoms' orbitals, made orthogonal by Löwdin's method, and our own script averages over energy, so counts and shares are approximate.", "A shell's centre is the mean energy of the middle 80% of its filled states, over all its element's atoms, and its marks are the means around their 10% and 90% points. Its count includes its share of the bonds, so a formally empty shell has one too.", "What a shell has below the lowest energy that is counted, as in the 2s bands of N, O and F, is left out, so its count can be short.", "Energies are from the valence-band top, and states are counted down to −12 eV. A shell may have gaps between its marks, so its centre is a mean and needn't be a level. Weight in a distant band can pull a mark far out, and the centre too.", "The shares of the highest filled and the lowest empty state are means over any states that are degenerate with them. Those within 0.3 eV can differ, since a flatter band nearby can outweigh that state.", "The rest of the states lies in shells that aren't named, such as most elements' outer s, or in no orbital, as between the atoms. Most metals' empty p shells aren't projected on, so their neighbours' counts and shares take in part of that weight.", "The remaining notes are on the crystal's structure and ground state.", "Without a U, the gap in r²SCAN+rVV10 of a compound with moments on an open d shell can be several times too narrow.", "r²SCAN+rVV10 can choose the wrong magnetic order, or give one to a crystal that really has none."], "caution": "The crystal's structure or ground state is in some doubt; see the notes after the results.", "values": {"filled_shells": {"Cu 3d": {"electrons_per_atom": 9.3, "centre_eV": -2.15, "lower_mark_eV": -4.5, "upper_mark_eV": -1.0}, "C 2p": {"electrons_per_atom": 2.3, "centre_eV": -6.17, "lower_mark_eV": -9.7, "upper_mark_eV": -2.5}, "O 2p": {"electrons_per_atom": 4.7, "centre_eV": -3.46, "lower_mark_eV": -7.4, "upper_mark_eV": -0.9}, "N 2p": {"electrons_per_atom": 2.9, "centre_eV": -4.94, "lower_mark_eV": -9.9, "upper_mark_eV": -2.3}, "H 1s": {"electrons_per_atom": 0.6, "centre_eV": -6.64, "lower_mark_eV": -9.7, "upper_mark_eV": -4.0}}, "shares_within_0.3_eV_of_the_valence_band_top_percent": {"O 2p": 35, "Cu 3d": 33, "N 2p": 18, "C 2p": 4, "the rest": 10}, "shares_within_0.3_eV_of_the_conduction_band_bottom_percent": {"Cu 3d": 59, "O 2p": 18, "N 2p": 11, "C 2p": 2, "the rest": 9}, "shares_of_the_highest_filled_state_percent": {"O 2p": 35, "Cu 3d": 32, "N 2p": 18, "C 2p": 4, "the rest": 10}, "shares_of_the_lowest_empty_state_percent": {"Cu 3d": 59, "O 2p": 18, "N 2p": 11, "C 2p": 2, "the rest": 9}, "other_spins_edge_below_the_valence_band_top_eV": 0.55, "other_spins_edge_above_the_conduction_band_bottom_eV": 1.55, "top_and_bottom_have_opposite_spins": true}, "structure": {"cell": {"a": 4.682, "b": 11.796, "c": 9.11, "beta": 101.73}, "sites": [["Cu", "2a", 0, 0, 0], ["C", "4e", 0.1835, 0.2188, 0.0435], ["C", "4e", 0.3212, 0.1718, 0.4986], ["C", "4e", 0.3282, 0.6119, 0.7704], ["O", "4e", 0.0827, 0.2154, 0.1582], ["O", "4e", 0.1822, 0.1385, 0.9498], ["N", "4e", 0.2768, 0.0108, 0.6654], ["N", "4e", 0.3237, 0.5303, 0.6709], ["N", "4e", 0.4271, 0.1001, 0.6273], ["N", "4e", 0.4294, 0.5309, 0.2868], ["H", "4e", 0.1612, 0.6752, 0.7738], ["H", "4e", 0.1579, 0.1246, 0.4194], ["H", "4e", 0.5019, 0.1917, 0.4443]], "relaxed_in": "r²SCAN+rVV10", "starting_structure": "a measured one from the Crystallography Open Database"}, "ground_state": {"method": "r²SCAN+rVV10", "program": "our DFT code", "energy_above_hull_meV_per_atom": 303, "magnetic_order": "ferromagnetic", "kind_of_order_is_decided_in_this_method": false}, "notes_on_the_results": {"notes": ["The remaining notes are on the crystal's structure and ground state.", "Its volume ends 6% smaller than in the measured structure from which it began. The calculation leaves out thermal and zero-point expansion.", "The magnetic order is undecided, since the lowest states are too close to rank with confidence."]}, "run_times": {"this_property": ["Our DFT code, r²SCAN+rVV10 single point with density of states (50 atoms, 54 k-points, 420-point k-mesh for the density of states, spin-polarised): 2.9 min on 16 vCPUs (AMD EPYC)."]}}